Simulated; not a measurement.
{"formula": "Ni3IrTe8", "space_group": "C2/m", "property": "plasma frequency and Fermi velocity", "method": {"name": "r²SCAN+rVV10", "program": "The DFT code and BoltzTraP2 26.3.1", "known_error": "In our tests on 28 metals, its plasma frequencies missed the measured ones by 13% in the median and were mostly too high, most of all in the magnets Fe and FeSn, at 1.7 and 2.6 times the measured."}, "notes": ["BoltzTraP2 interpolated the bands from 4357 irreducible k-points. The sums over the Fermi surface are at 300 K, without spin–orbit coupling. The plasma frequency is Drude's, unscreened. All electrons are taken to have one mean free path λ, which isn't calculated. Correlations that make electrons heavier are left out."], "values": {"plasma_frequency_eV": 3.25, "rms_fermi_velocity_1e5_m_per_s": 4.72, "resistivity_times_mean_free_path_1e-16_ohm_m2": 24.8, "lowest_plasma_frequency_eV": 2.88, "highest_plasma_frequency_eV": 3.56, "resistivity_times_mean_free_path_along_best_axis_1e-16_ohm_m2": 22.3, "resistivity_times_mean_free_path_along_worst_axis_1e-16_ohm_m2": 29.3}, "structure": {"cell": {"a": 10.622, "b": 7.783, "c": 8.548, "beta": 127.95}, "sites": [["Ni", "2a", 0, 0, 0], ["Ni", "4f", 0.25, 0.25, 0.5], ["Ir", "2b", 0, 0.5, 0], ["Te", "4i", 0.0487, 0, 0.3346], ["Te", "4i", 0.4499, 0, 0.6584], ["Te", "8j", 0.2084, 0.246, 0.1655]], "relaxed_in": "r²SCAN+rVV10", "starting_structure": "a calculated one from the Alexandria database"}, "ground_state": {"method": "r²SCAN+rVV10", "program": "dft", "energy_above_hull_meV_per_atom": 5, "magnetic_order": "none"}, "notes_on_the_results": {"notes": ["The plasma frequency is 3.56 eV along b, 3.28 at 13° from the normal to the ab plane and 2.88 at 13° from a, with a root mean square of 3.25. On their own k-mesh, these sums have 0.42 states per eV and atom at the Fermi level.", "The resistivity times λ is 22.3 × 10⁻¹⁶ Ω m² along b, 23.9 at 18° from the normal to the ab plane and 29.3 at 18° from a, with a harmonic mean of 24.8."]}, "run_times": {"this_property": ["r²SCAN+rVV10 single point with band energies, 14 runs (12 atoms, 175 k-points): from 15 s (bands at 88 k-points) to 54 s (bands at 871 k-points) on 16 vCPUs (AMD EPYC), summing to 9.6 min.", "BoltzTraP2, band interpolation and Boltzmann transport, 4 runs (12 atoms, 9 bands): from 7 s (88 irreducible k-points) to 18 s (1,581 irreducible k-points) on 4 vCPUs (AMD EPYC), summing to 41 s.", "BoltzTraP2, band interpolation and Boltzmann transport (12 atoms, 9 bands, 4,357 irreducible k-points): 2.3 min on 32 vCPUs (AMD EPYC).", "Together these used 3.8 vCPU-hours."]}}